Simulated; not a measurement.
{"formula": "CsNaSnBr4", "space_group": "P2_1/m", "property": "electric field gradients and quadrupole couplings", "method": {"name": "r²SCAN+rVV10", "program": "dft", "known_error": "In our tests on 74 crystals, 83 quadrupole couplings of various elements lay typically 10% from the measured ones, and within 25% four times in five, though small ones can be far off."}, "notes": ["The gradients are for atoms at rest. Vzz is the tensor's principal value of largest size. A coupling is the size of eQVzz/h, for the isotope's tabulated quadrupole moment Q (Stone, IAEA, INDC(NDS)-0833, 2021). A site's number counts its element's sites in the structure's order.", "Spin–orbit coupling is left out, which can move the gradients at and beside Sn. In our tests it moved some heavy elements' by next to nothing, and Bi's in Bi₂Se₃ by over half.", "The remaining notes are on the crystal's structure and ground state.", "The gap of a halide in r²SCAN+rVV10 is typically 25 to 35% too narrow, by our tests."], "caution": "The crystal's structure or ground state is in some doubt; see the notes after the results.", "structure": {"cell": {"a": 7.448, "b": 7.256, "c": 9.264, "beta": 96.89}, "sites": [["Cs", "2e", 0.1914, 0.25, 0.0553], ["Na", "2e", 0.372, 0.25, 0.664], ["Sn", "2e", 0.8347, 0.25, 0.5903], ["Br", "2e", 0.4439, 0.25, 0.3855], ["Br", "2e", 0.6899, 0.25, 0.8664], ["Br", "4f", 0.0916, -0.0051, 0.7081]], "relaxed_in": "r²SCAN+rVV10", "starting_structure": "a calculated one from the Alexandria database"}, "values": {"sites": {"Cs": {"Vzz_1e21_V_per_m2": -6.26, "asymmetry": 0.6, "isotope": "133Cs", "quadrupole_coupling_size_MHz": 0.519, "highest_NQR_line_MHz": 0.107}, "Na": {"Vzz_1e21_V_per_m2": 0.62, "asymmetry": 0.69, "isotope": "23Na", "quadrupole_coupling_size_MHz": 1.57, "highest_NQR_line_MHz": 0.844}, "Sn": {"Vzz_1e21_V_per_m2": -9.65, "asymmetry": 0.15}, "Br1": {"Vzz_1e21_V_per_m2": 3.43, "asymmetry": 0.2, "Vzz_axis": "at 57° to its shortest bond (to Na)", "isotope": "79Br", "quadrupole_coupling_size_MHz": 25.6, "highest_NQR_line_MHz": 12.9}, "Br2": {"Vzz_1e21_V_per_m2": 15.6, "asymmetry": 0.36, "Vzz_axis": "towards a neighbouring Sn", "isotope": "79Br", "quadrupole_coupling_size_MHz": 117, "highest_NQR_line_MHz": 59.6}, "Br3": {"Vzz_1e21_V_per_m2": 15.4, "asymmetry": 0.3, "Vzz_axis": "towards a neighbouring Sn", "isotope": "79Br", "quadrupole_coupling_size_MHz": 115, "highest_NQR_line_MHz": 58.4}}}, "ground_state": {"method": "r²SCAN+rVV10", "program": "dft", "energy_above_hull_meV_per_atom": 94, "magnetic_order": "none"}, "notes_on_the_results": {"notes": ["By Löwdin's projections, Br1's p orbital along the axis of Vzz holds 1.80 electrons, and the two across it 1.90 each on average; Br2's p orbital along the axis of Vzz holds 1.71 electrons, and the two across it 1.87 each on average; Br3's p orbital along the axis of Vzz holds 1.69 electrons, and the two across it 1.86 each on average. These counts move charge from anions to cations, so they compare only between sites with like neighbours, and to about 0.03 electron. In our tests an imbalance of under 0.2 electron followed the gradient poorly.", "The remaining notes are on the crystal's structure and ground state.", "The crystal's relaxation moved far from the starting structure."]}, "run_times": {"this_property": ["r²SCAN+rVV10 single point with electric field gradients (14 atoms, 80 k-points): 12 s on 16 vCPUs (Intel Xeon).", "r²SCAN+rVV10 single point (14 atoms, 80 k-points): 16 s on 16 vCPUs (Intel Xeon).", "Together these used 7.5 vCPU-minutes."]}}